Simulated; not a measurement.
{"formula": "Co2(PO4)F", "space_group": "C2/c", "property": "orbital make-up of the electronic states", "method": {"name": "r²SCAN+U (U = 2.3 eV on Co), with Löwdin's projections of the states", "program": "our DFT code", "known_error": "In our tests on eleven compounds of Cr to Ni, VASP's U, which acts on other orbitals than our DFT code's, gave the d states 1 to 9 points more of the valence edge, in one made the lowest empty state another band's, and moved the d states' centre up by up to 0.4 eV and the anion's p down by up to 0.6 in the five where those were compared, while another choice of orbitals often changes a share by 10 to 60% of itself."}, "notes": ["Our DFT code projects the states on free atoms' orbitals, made orthogonal by Löwdin's method, and our own script averages over energy, so counts and shares are approximate.", "A shell's centre is the mean energy of the middle 80% of its filled states, over all its element's atoms, and its marks are the means around their 10% and 90% points. Its count includes its share of the bonds, so a formally empty shell has one too.", "What a shell has below the lowest energy that is counted, as in the 2s bands of N, O and F, is left out, so its count can be short.", "Energies are from the valence-band top, and states are counted down to −12 eV. A shell may have gaps between its marks, so its centre is a mean and needn't be a level. Weight in a distant band can pull a mark far out, and the centre too.", "The U lowers the filled states of the shell that it acts on and raises the empty ones, so these figures depend on its size.", "The shares of the highest filled and the lowest empty state are means over any states that are degenerate with them. Those within 0.3 eV can differ, since a flatter band nearby can outweigh that state.", "The rest of the states lies in shells that aren't named, such as most elements' outer s, or in no orbital, as between the atoms. Most metals' empty p shells aren't projected on, so their neighbours' counts and shares take in part of that weight.", "The remaining notes are on the crystal's structure and ground state.", "In our tests on oxides, the gap in r²SCAN with a U missed measured ones by 0.5 eV on average, and was about as often too wide as too narrow.", "r²SCAN+U can choose the wrong magnetic order, or give one to a crystal that really has none."], "caution": "The crystal's structure or ground state is in some doubt; see the notes after the results.", "values": {"filled_shells": {"Co 3d": {"electrons_per_atom": 7.2, "centre_eV": -2.44, "lower_mark_eV": -5.4, "upper_mark_eV": -0.3}, "P 3p": {"electrons_per_atom": 1.0, "centre_eV": -5.96, "lower_mark_eV": -7.1, "upper_mark_eV": -2.9}, "O 2p": {"electrons_per_atom": 5.1, "centre_eV": -3.77, "lower_mark_eV": -7.2, "upper_mark_eV": -1.0}, "F 2p": {"electrons_per_atom": 5.7, "centre_eV": -4.08, "lower_mark_eV": -5.8, "upper_mark_eV": -2.0}}, "shares_within_0.3_eV_of_the_valence_band_top_percent": {"Co 3d": 65, "O 2p": 31, "F 2p": 3, "the rest": 1}, "shares_within_0.3_eV_of_the_conduction_band_bottom_percent": {"Co 3d": 94, "O 2p": 2, "F 2p": 1, "the rest": 3}, "shares_of_the_highest_filled_state_percent": {"Co 3d": 57, "O 2p": 39, "F 2p": 2, "the rest": 1}, "shares_of_the_lowest_empty_state_percent": {"Co 3d": 96, "O 2p": 1, "F 2p": 1, "the rest": 2}}, "structure": {"cell": {"a": 13.042, "b": 6.408, "c": 9.776, "beta": 119.23}, "sites": [["Co", "8f", 0.0577, 0.2204, 0.0039], ["Co", "8f", 0.1547, 0.3987, 0.356], ["P", "8f", 0.1759, 0.0979, 0.8085], ["O", "8f", 0.0802, 0.0406, 0.6414], ["O", "8f", 0.1321, 0.2857, 0.8649], ["O", "8f", 0.1952, 0.0847, 0.421], ["O", "8f", 0.2109, 0.3449, 0.1941], ["F", "8f", 0.0094, 0.3937, 0.3874]], "relaxed_in": "r²SCAN+U (U = 2.3 eV on Co)", "starting_structure": "a calculated one from the Materials Project"}, "ground_state": {"method": "r²SCAN+U", "program": "our DFT code", "energy_above_hull_meV_per_atom": 0, "magnetic_order": "antiferromagnetic"}, "notes_on_the_results": {"notes": ["The remaining notes are on the crystal's structure and ground state.", "The electrons with a U may settle in several states, and this is the lowest that a search found in this cell."]}, "run_times": {"this_property": ["Our DFT code, r²SCAN+U single point with density of states (32 atoms, 5×5×5 k-mesh, 11×11×11 k-mesh for the density of states, spin-polarised): 10 min on 16 vCPUs (AMD EPYC)."]}}